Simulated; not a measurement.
{"formula": "C3H3Cu3I3N3", "space_group": "Pnma", "property": "spin–orbit splittings at the band edges", "method": {"name": "r²SCAN with spin–orbit coupling", "program": "dft", "known_error": "In our tests on 11 semiconductors with no atom heavier than tellurium, r²SCAN's split-off energies were typically 5% under the measured ones (in Carrier and Wei, arXiv:cond-mat/0403409), while its gaps are usually too narrow, and its spin splittings have had only one test against measurement (Sakano et al., arXiv:1205.3005)."}, "notes": ["The bands, and so the gap, were made self-consistent with spin–orbit coupling, with no atom moved.", "The crystal has an inversion, which with time reversal keeps every level twofold, so no band's spins are split.", "Coordinates of k are in the reciprocal axes of the conventional cell.", "The remaining notes are on the crystal's structure and ground state.", "r²SCAN binds monovalent Cu in halides too weakly against divalent Cu and the metal, by 0.3 to 0.5 eV for each Cu atom in our tests against measurement. So it makes the real CuCl, CuBr and CuI unstable, and halides with less Cu too stable.", "r²SCAN+rVV10 puts Cu's and Ag's filled d levels too high, so such a compound's gap is typically 0.6 to 1.1 eV too narrow, and can close."], "caution": "Some of these results are doubtful; see the notes after them.", "structure": {"cell": {"a": 6.832, "b": 9.736, "c": 15.556}, "sites": [["Cu", "4c", 0.0295, 0.25, 0.0913], ["Cu", "8d", 0.0251, 0.0453, 0.3289], ["C", "4c", 0.4317, 0.25, 0.8506], ["C", "8d", 0.2443, 0.1337, 0.9459], ["N", "4c", 0.1784, 0.25, 0.9811], ["N", "8d", 0.1288, 0.629, 0.3808], ["H", "4c", 0.0368, 0.25, 0.7017], ["H", "8d", 0.1952, 0.037, 0.9729], ["I", "4c", 0.1542, 0.25, 0.4173], ["I", "8d", 0.1462, 0.0278, 0.1705]], "relaxed_in": "r²SCAN+rVV10", "starting_structure": "a measured one from the Crystallography Open Database"}, "values": {"r²SCAN_gap_without_the_coupling_eV": 0.94, "r²SCAN_gap_with_the_coupling_eV": 0.85, "valence_top_at": "Γ", "conduction_bottom_at": "near k = (0.38, 0, 0)", "valence_spin_splitting_meV": 0, "valence_spin_splitting_coefficient_α_eV_Å": 0, "conduction_spin_splitting_meV": 0, "conduction_spin_splitting_coefficient_α_eV_Å": 0}, "ground_state": {"method": "r²SCAN+rVV10", "program": "dft", "energy_above_hull_meV_per_atom": 157, "magnetic_order": "none"}, "notes_on_the_results": {"notes": ["Without the coupling, the valence edge at Γ has three levels within 50 meV. With it, the second pair of levels there lies 38 meV lower than the first, and the third 95 meV lower. The closest fit to one threefold level has a split-off energy of 66 meV. That doesn't count as a value, since without the coupling another level lies only 30 meV beyond them, and may be among those pairs.", "Without the coupling, the conduction edge isn't a threefold level that lies clear of the other bands, so it gets no split-off energy."]}, "run_times": {"this_property": ["r²SCAN single point, 2 runs (60 atoms): 9 s (12 k-points) and 32 s (40 k-points) on 16 vCPUs.", "r²SCAN single point with band energies, 3 runs (60 atoms, 24 k-points): from 25 s (bands at 11 k-points) to 55 s (bands at 61 k-points) on 16 vCPUs (Intel Xeon), summing to 1.8 min.", "r²SCAN+SOC single point with band energies (60 atoms, 16 k-points, with a search for the band edges over many further k-points): 2.9 min on 16 vCPUs (Intel Xeon).", "Together these used 87 vCPU-minutes."]}}